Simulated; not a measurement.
{"subject": "2H-WSe₂ with Br on 2.08% of the Se sites (6.7×10²⁰ cm⁻³)", "series": ["Dopants on 2.08% of the Se sites of 2H-WSe₂ (6.7×10²⁰ cm⁻³)", "Br on Se in 2H-WSe₂"], "host": {"name": "2H-WSe₂", "space_group": "P6_3/mmc", "conventional_vectors_ang": {"a": [3.3, 0.0, 0.0], "b": [-1.65, 2.858, 0.0], "c": [0.0, 0.0, 13.151]}, "about": "Its lattice was relaxed beforehand in our DFT code, with r²SCAN+rVV10. It's the bulk layered crystal, and not a monolayer. Where the cell has several layers, only one holds a dopant.", "conduction_edge_at": "0.54 of the way from Γ to K", "valence_edge_at": "Γ"}, "cell": {"about": "One neutral dopant in a periodic cell with the undoped lattice, so the dopants form an ordered array, all of them substitutional, with no pairs, clusters or compensating defects. It doesn't show whether so much can be dissolved, or how much of it would be active in a real sample. In particular, one neutral dopant can't form a negative DX centre by taking another's electron.", "formula": "W24Se47Br", "nearest_dopants_apart_ang": 11.4, "vectors_ang": [[-9.9, -5.716, 0.0], [-9.9, 5.716, 0.0], [0.0, 0.0, -13.151]]}, "structure": {"method": "r²SCAN+rVV10 in VASP 6.6.1 (our patched build), on a k-mesh of 3×3×3, through Γ, with our own optimiser. PBEsol first relaxed 6 starts with no symmetry in a cell of 72 atoms: the dopant on its site, with its neighbours moved out or in, with a bond broken in either of two ways, and shaken. r²SCAN+rVV10 then relaxed the lowest few there, each with the symmetry that it nearly had, and the best once more with no symmetry and a bond stretched. A form with less symmetry is taken only if it's lower by about 0.03 eV. In r²SCAN+rVV10, a dopant whose valence differs from the replaced atom's began with a moment, and unless one is given lost it, or was lower without it. A hybrid's own relaxation, which wasn't run, might trap a carrier that this leaves free.", "site": "Se site, beside 3 W", "point_group": "3m", "keeps_the_site's_symmetry": true, "dopant's_move_ang": 0.09, "bonds_ang": ["W 2.622", "W 2.622", "W 2.622"], "the_replaced_atom's_bonds_ang": ["W 2.533", "W 2.533", "W 2.533"], "atoms_near_the_dopant_ang": ["Br 0.000 0.000 0.000", "W -1.685 -0.973 1.759", "W 0.000 1.945 1.759", "W 1.685 -0.973 1.759", "Se -3.312 -0.003 0.077", "Se 1.659 -2.867 0.077", "Se -1.659 -2.867 0.077", "Se 1.654 2.870 0.077", "Se -1.654 2.870 0.077", "Se 3.312 -0.003 0.077", "Se 0.000 0.000 3.388", "Se -1.650 -0.953 -3.152", "Se 0.000 1.906 -3.152", "Se 1.650 -0.953 -3.152", "W 0.000 -3.785 1.758", "W 3.278 1.892 1.758", "W -3.278 1.892 1.758"]}, "lattice_strain": {"method": "r²SCAN+rVV10 in VASP 6.6.1 (our patched build): the doped cell's stress, less the undoped cell's and corrected for the plane waves' cutoff and the forces left on its atoms, over the host's stiffness. This is the strain that would free the cell, to first order, averaged over the dopant's orientations. It includes the free carriers' own effect. The bands below are at the undoped lattice, and the gap's further change is the undoped host's under this strain, in r²SCAN+rVV10.", "known_error": "Against measured lattices, for 17 dopants in Si, Ge, diamond, GaAs, GaSb and two oxides, the median error in the strain over the dopants' density was 0.25 Å³, or 9%, with every sign right, which passed our check. In those oxides, Nb's in SrTiO₃ was 1% too large, and Sn's in In₂O₃ 37% too small. It has no layered host. ", "mean_linear_strain_percent": -0.063, "by_axis_percent": {"across c": -0.068, "along c": -0.053}, "linear_strain_over_the_dopants'_density_ang3": -0.94, "gap's_further_change_eV": -0.002}, "bands": {"method": "Each method is a self-consistent run in VASP 6.6.1 (our patched build) on the structure above, with a Gaussian smearing of 0.08 eV and no spin–orbit coupling. Our own script unfolds its orbitals by projecting them on the host's Bloch states. A doped cell's band edge is where most of the weight of the host's edge state has gone, so the dopant's own states may lie in the gap beyond it. Where the dopant splits degenerate states, an edge or valley is the mean of those that fold onto one k-point of the cell. Changes are from the same cell with no dopant, and an edge's own shift is against the mean potential at the cores of the host's atoms beyond the dopant's neighbours. A share on an atom is that of the weight within all the atoms' spheres. Carriers count as free where over half of their orbital (or 35%, if that gives a whole number of them) lies on the host's few states nearest the edge, or nearly all on its nearest dozen, and the edge itself holds some. Two filled orbitals that share one such state evenly count as one. The plane waves reach 330 eV, with the PAW files Br_GW, Se_GW and W_sv. The undoped host's Fermi surface for that many carriers comes from fine k-meshes of its primitive cell, in the same method, at 0 K, and gives the rigid bands' values. The unfolded band's shift and slope at one pair of k-points then give the values with the dopant, and those with the same carriers in a uniform background in its place. Those points lie away from the array's Bragg planes, on HSE06's surface for the nearest of 0.5, 1, 2 or 3 carriers in the cell. An ordered array also slows an orbital just by mixing in the host's states that it folds nearby, as a random alloy wouldn't. So the slope is divided by that which the same mixture of up to 14 of the nearest would have in the rigid bands. The Fermi level and the edges keep the array's repulsion between those states, except among nearly level ones, whose mean is taken. The optical mass is ne²/ε₀ωp², with ωp unscreened, so a measured plasma edge lies lower by about √ε∞. It has no enhancement by phonons. None of these functionals has the carriers' dynamical screening, which narrows a real doped crystal's gap, and only the hybrid has part of their exchange. The array folds host states near the conduction edge onto each other, and the dopant's self-consistent potential mixes them. The scattering potential is the root-mean-square matrix element between those that first become nearly level, about 0.01 eV from the edge and 0.64 Å⁻¹ apart, times the cell's volume. Where a second band is nearly level at the same wavevector, the mean includes the element with it too, which may be zero by symmetry. In the Born approximation the rate of scattering between them goes as its square. It isn't a mobility, and says nothing of scattering between other states. It's left out where the dopant mixes them strongly with further levels.", "known_error": "The masses missed our check against measured plasma energies: for 10 pairs of host and dopant, HSE06's median error was 32%, and the meta-GGAs' 19 to 34%. In HSE06, Mo in In₂O₃ got no mass, and counts as a miss. P in Ge was within 1%, Sn in In₂O₃ about 10% too light, C in GaAs 45% too heavy, and Nb in SrTiO₃ 65% too light. Two labs' masses for Al in ZnO themselves differ by a factor of 1.8. The rise of the absorption edge, or of the Fermi level over the valence edge, missed our check: for 10 donors in oxides and GaN, HSE06's was always above the measured one, by a median of 0.24 eV, or 82%, and the meta-GGAs' by 0.23 to 0.29 eV. It had the right order in 39 of the 41 pairs of one lab's samples that differ by over 0.05 eV. The gap's narrowing by carriers missed our check: for Si in β-Ga₂O₃ and Zn in GaAs, HSE06 gave only about 12% of that inferred from measurements, and the meta-GGAs about 5%. Which of a dopant's carriers are bound, and its own levels, weren't checked against measurements, and one dopant in a cell can't be a mixture of charge states. Mo on 6.25% of In₂O₃'s In sites has no free electrons here in HSE06, though measured Mo-doped films have 2 to 5×10²⁰ cm⁻³. In our tests on F in ZnO and Al in Si, a cutoff of 620 eV with finer grids moved the meta-GGAs' change of gap, Fermi level and mass by at most 1%. For Al in 54 atoms of Si, a finer k-mesh moved HSE06's by 3%, 1% and under 1%. The array's shape matters. For 147 dopants in two shapes of cell, scaled to one concentration, r²SCAN's change of gap differed by a median of 0.012 eV (28% of it), and for one in ten by over 0.04 eV, or more than its own size. Between two shapes of cell, for 120 donors and acceptors in r²SCAN, the dopant's effect on the Fermi level differed by a median of 0.006 eV (2% of its depth), and for one in ten by over 0.04 eV (9%). Its effect on the mass differed by under 4% of the mass for nine in ten. ", "HSE06, a screened hybrid": {"k_mesh": "2×2×2, shifted off Γ", "spin": "It was started with a moment, and lost it.", "outcome": "The dopant mixes so strongly with the host's conduction band that its electrons are neither clearly free nor clearly bound, so they are given no number, Fermi level or mass.", "undoped_gap_eV": 1.497, "gap_change_eV": -0.052, "conduction_edge": {"shift_eV": -0.083, "weight_kept_percent": 95, "on_the_dopant_percent": 1.6, "split_between": [{"shift_eV": -0.172, "weight_percent": 43}, {"shift_eV": -0.022, "weight_percent": 44}, {"shift_eV": 0.054, "weight_percent": 8}]}, "valence_edge": {"shift_eV": -0.031, "weight_kept_percent": 99, "on_the_dopant_percent": 0.2}, "next_valleys": [{"band": "conduction", "at": "0.25 of the way from K to H", "from_the_edge_when_undoped_eV": 0.256, "change_eV": 0.08}, {"band": "valence", "at": "K", "from_the_edge_when_undoped_eV": 0.19, "change_eV": -0.01}], "conduction_band_at_the_level_that_one_electron_for_each_dopant_would_reach": {"slope_over_the_undoped_band's": 0.95, "with_only_the_seven_nearest_put_down_to_the_array": 0.94, "with_the_array's_own_slowing": 0.97, "weight_kept_percent": 83, "on_the_dopant_percent": 2.3, "mostly_in_its_shell": "p", "on_the_replaced_atom_when_undoped_percent": 0.5}, "scattering_potential_for_electrons_eV_ang3": 55.0, "notes": ["It may also have a state with a moment, as another method does. Their energies weren't compared."]}, "r²SCAN, a meta-GGA": {"k_mesh": "5×5×5, through Γ", "spin": "It was started with a moment, and lost it.", "outcome": "Each dopant gives 1 free electron to the host's conduction band, or 6.7×10²⁰ cm⁻³.", "undoped_gap_eV": 1.136, "gap_change_eV": -0.046, "conduction_edge": {"shift_eV": -0.073, "weight_kept_percent": 95, "on_the_dopant_percent": 1.8, "split_between": [{"shift_eV": -0.141, "weight_percent": 45}, {"shift_eV": -0.025, "weight_percent": 41}, {"shift_eV": 0.046, "weight_percent": 9}]}, "valence_edge": {"shift_eV": -0.027, "weight_kept_percent": 99, "on_the_dopant_percent": 0.2}, "next_valleys": [{"band": "conduction", "at": "0.25 of the way from K to H", "from_the_edge_when_undoped_eV": 0.255, "change_eV": 0.072}, {"band": "valence", "at": "K", "from_the_edge_when_undoped_eV": 0.225, "change_eV": -0.007}], "free_electrons": {"with_the_dopant": {"optical_mass_in_electron_masses": 0.645, "unscreened_plasma_energy_eV": 1.2}, "undoped_in_a_uniform_background": {"gap_change_eV": -0.003, "fermi_level_above_the_conduction_edge_eV": 0.16, "optical_mass_in_electron_masses": 0.568, "unscreened_plasma_energy_eV": 1.28}, "undoped_with_rigid_bands": {"fermi_level_above_the_conduction_edge_eV": 0.159, "optical_mass_in_electron_masses": 0.57, "optical_mass_by_axis": {"across c": 0.591, "along c": 0.532}, "unscreened_plasma_energy_eV": 1.28, "states_at_the_fermi_level_per_eV_cm3": 6.8e+21}, "rigid_bands'_change_with_spin_orbit_coupling": {"fermi_level's_depth_eV": -0.005, "optical_mass_percent": 4}}, "band_at_the_fermi_surface": {"slope_over_the_undoped_band's": 0.88, "with_only_the_seven_nearest_put_down_to_the_array": 0.88, "with_the_array's_own_slowing": 0.9, "weight_kept_percent": 72, "on_the_dopant_percent": 2.5, "mostly_in_its_shell": "p", "on_the_replaced_atom_when_undoped_percent": 0.5}, "scattering_potential_for_electrons_eV_ang3": 45.0, "notes": ["It's given no Fermi level with the dopant, since in such layered cells the sampled k-points often disagree with the cell's own k-mesh. Its mass rests on the same points, and so is uncertain.", "It may also have a state with a moment, as another method does. Their energies weren't compared."]}, "TASK, a meta-GGA made for band gaps": {"k_mesh": "5×5×5, through Γ", "spin": "It was started with a moment, and the array's moments are all parallel. An edge's level is the two spins' mean.", "outcome": "Each dopant gives 1 free electron to the host's conduction band, or 6.7×10²⁰ cm⁻³.", "moment_bohr_magnetons": {"in_the_dopant's_sphere": 0.01, "in_its_neighbours'": 0.26}, "undoped_gap_eV": 1.395, "gap_change_eV": -0.048, "conduction_edge": {"shift_eV": -0.077, "weight_kept_percent": 91, "on_the_dopant_percent": 1.7, "split_in_the_majority_spin_between": [{"shift_eV": -0.204, "weight_percent": 30}, {"shift_eV": -0.042, "weight_percent": 49}, {"shift_eV": 0.04, "weight_percent": 16}], "minority_spin_over_majority_eV": 0.022}, "valence_edge": {"shift_eV": -0.029, "weight_kept_percent": 99, "on_the_dopant_percent": 0.2, "minority_spin_over_majority_eV": 0.012}, "next_valleys": [{"band": "conduction", "at": "0.25 of the way from K to H", "from_the_edge_when_undoped_eV": 0.096, "change_eV": 0.103}, {"band": "valence", "at": "K", "from_the_edge_when_undoped_eV": 0.222, "change_eV": -0.008}], "free_electrons": {"undoped_in_a_uniform_background": {"gap_change_eV": -0.006, "fermi_level_above_the_conduction_edge_eV": 0.131, "optical_mass_in_electron_masses": 0.564, "unscreened_plasma_energy_eV": 1.28}, "undoped_with_rigid_bands": {"fermi_level_above_the_conduction_edge_eV": 0.131, "optical_mass_in_electron_masses": 0.566, "optical_mass_by_axis": {"across c": 0.512, "along c": 0.718}, "unscreened_plasma_energy_eV": 1.28, "states_at_the_fermi_level_per_eV_cm3": 1.1e+22}}, "notes": ["We couldn't follow the unfolded band at the sampled k-points, where the dopant mixes strongly with it or another band crosses it, so it's given no Fermi level or mass."]}, "LAK, a meta-GGA made for gaps and bonding": {"k_mesh": "5×5×5, through Γ", "spin": "It was started with a moment, and the array's moments are all parallel. An edge's level is the two spins' mean.", "outcome": "Each dopant gives 1 free electron to the host's conduction band, or 6.7×10²⁰ cm⁻³.", "undoped_gap_eV": 1.201, "gap_change_eV": -0.044, "conduction_edge": {"shift_eV": -0.073, "weight_kept_percent": 94, "on_the_dopant_percent": 1.7, "split_in_the_majority_spin_between": [{"shift_eV": -0.166, "weight_percent": 40}, {"shift_eV": -0.029, "weight_percent": 44}, {"shift_eV": 0.048, "weight_percent": 10}], "minority_spin_over_majority_eV": 0.013}, "valence_edge": {"shift_eV": -0.029, "weight_kept_percent": 99, "on_the_dopant_percent": 0.2, "minority_spin_over_majority_eV": 0.008}, "next_valleys": [{"band": "conduction", "at": "0.25 of the way from K to H", "from_the_edge_when_undoped_eV": 0.262, "change_eV": 0.07}, {"band": "valence", "at": "K", "from_the_edge_when_undoped_eV": 0.222, "change_eV": -0.006}], "free_electrons": {"with_the_dopant": {"optical_mass_in_electron_masses": 0.631, "unscreened_plasma_energy_eV": 1.21}, "undoped_in_a_uniform_background": {"gap_change_eV": 0.001, "fermi_level_above_the_conduction_edge_eV": 0.161, "optical_mass_in_electron_masses": 0.565, "unscreened_plasma_energy_eV": 1.28}, "undoped_with_rigid_bands": {"fermi_level_above_the_conduction_edge_eV": 0.16, "optical_mass_in_electron_masses": 0.566, "optical_mass_by_axis": {"across c": 0.587, "along c": 0.527}, "unscreened_plasma_energy_eV": 1.28, "states_at_the_fermi_level_per_eV_cm3": 6.8e+21}}, "band_at_the_fermi_surface": {"slope_over_the_undoped_band's": 0.9, "with_only_the_seven_nearest_put_down_to_the_array": 0.9, "with_the_array's_own_slowing": 0.92, "weight_kept_percent": 83, "on_the_dopant_percent": 2.3, "mostly_in_its_shell": "p", "on_the_replaced_atom_when_undoped_percent": 0.5}, "scattering_potential_for_electrons_eV_ang3": 47.0, "notes": ["It's given no Fermi level with the dopant, since in such layered cells the sampled k-points often disagree with the cell's own k-mesh. Its mass rests on the same points, and so is uncertain."]}}, "run_times": ["PBEsol relaxation of a doped cell in VASP, 6 runs (72 atoms): 412 to 1,361 s each on 8 vCPUs (AMD EPYC).", "r²SCAN+rVV10 relaxation of a doped cell in VASP, 3 runs (72 atoms): 951 to 7,971 s each on 32 vCPUs (AMD EPYC).", "r²SCAN bands of the doped cell in VASP, 2 runs (72 atoms): 1,318 to 2,313 s each on 32 vCPUs (AMD EPYC).", "r²SCAN+rVV10 stress of the doped cell in VASP (72 atoms): 3,206 s on 32 vCPUs (AMD EPYC).", "r²SCAN+rVV10 stress of the undoped cell in VASP (72 atoms): 1,386 s on 32 vCPUs (AMD EPYC).", "r²SCAN bands of the undoped cell in VASP (72 atoms): 842 s on 32 vCPUs (AMD EPYC).", "r²SCAN bands of the undoped cell with carriers in a uniform background in VASP (72 atoms): 848 s on 32 vCPUs (AMD EPYC).", "TASK bands of the doped cell in VASP (72 atoms): 2,357 s on 32 vCPUs (AMD EPYC).", "TASK bands of the undoped cell in VASP (72 atoms): 864 s on 32 vCPUs (AMD EPYC).", "TASK bands of the undoped cell with carriers in a uniform background in VASP (72 atoms): 834 s on 32 vCPUs (AMD EPYC).", "LAK bands of the doped cell in VASP (72 atoms): 2,326 s on 32 vCPUs (Intel Xeon).", "LAK bands of the undoped cell in VASP (72 atoms): 1,187 s on 32 vCPUs (AMD EPYC).", "LAK bands of the undoped cell with carriers in a uniform background in VASP (72 atoms): 1,194 s on 32 vCPUs (AMD EPYC).", "HSE06 bands of the doped cell in VASP (72 atoms): 14,744 s on 32 vCPUs (AMD EPYC).", "HSE06 bands of the undoped cell in VASP (72 atoms): 7,902 s on 32 vCPUs (AMD EPYC).", "HSE06 bands of the undoped cell with carriers in a uniform background in VASP (72 atoms): 6,707 s on 32 vCPUs (AMD EPYC)."]}